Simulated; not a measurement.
{"formula": "V3O4F2", "space_group": "Pc", "property": "band gap", "method": {"name": "HSE06, without phonons or spin–orbit coupling", "program": "dft", "known_error": "In our tests on seven magnetic oxides of Ti or V, HSE06's gap was 0.9 to 2.2 eV wider than the measured one."}, "notes": ["HSE06 can hold up moments and open a false gap in a compound that is really a metal, as many with one d electron or a mixed valence are.", "Coordinates of k are in the reciprocal axes of the conventional cell.", "The remaining notes are on the crystal's structure and ground state.", "r²SCAN+U can choose the wrong magnetic order, or give one to a crystal that really has none.", "With a U, an order of the d orbitals can distort a crystal far more than it really does."], "structure": {"cell": {"a": 4.548, "b": 4.579, "c": 10.166, "beta": 115.96}, "sites": [["V", "2a", 0, 0.2042, 0], ["V", "2a", 0.3128, 0.2236, 0.3154], ["V", "2a", 0.6209, 0.2489, 0.6596], ["O", "2a", 0.2681, 0.058, 0.4874], ["O", "2a", 0.3288, 0.4351, 0.1533], ["O", "2a", 0.6121, 0.0703, 0.827], ["O", "2a", 0.9359, 0.0373, 0.1522], ["F", "2a", 0.0081, 0.4563, 0.8292], ["F", "2a", 0.6752, 0.4528, 0.488]], "relaxed_in": "r²SCAN+U (U = 1 eV on V)", "starting_structure": "a calculated one from the Materials Project"}, "values": {"band_gap_eV": 1.8, "gap_type": "direct", "valence_top_at": "zone-boundary point k = (0.5, 0, 0)", "conduction_bottom_at": "zone-boundary point k = (0.5, 0, 0)", "least_direct_gap_eV": 1.8, "sizes_of_the_largest_moments_within_atomic_spheres_μB": {"V": 1.5}}, "ground_state": {"method": "r²SCAN+U", "program": "dft", "energy_above_hull_meV_per_atom": 2, "band_gap_eV": 0.51, "magnetic_order": "ferromagnetic"}, "notes_on_the_results": {"notes": ["Both edges belong to the majority spin.", "The remaining notes are on the crystal's structure and ground state.", "The crystal's relaxation began in space group Pmn2_1 with 18 atoms in the primitive cell, and didn't keep that symmetry."]}, "run_times": {"this_property": ["HSE06 single point with band energies (18 atoms, 50 k-points, bands at 10 k-points, spin-polarised): 2.4 min on 16 vCPUs (Intel Xeon)."]}}